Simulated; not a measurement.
{"formula": "SmAu3Al7", "space_group": "R-3c", "property": "Bader charges", "method": {"name": "r²SCAN, with Bader's analysis of the density", "program": "our DFT code", "known_error": "In our tests on ten compounds of lanthanides with 4f in the core, our DFT code's charge on the lanthanide was 0.03 to 0.08 e higher than VASP's, and no other element's differed by more."}, "notes": ["A Bader charge is not an oxidation state: in a salt it's usually smaller, and in an alloy it also counts how the atoms share the space.", "Our own script averages the atoms' charges, and gives any maximum of the density on a bond between two like atoms of a non-metal or metalloid to those atoms.", "Electrons between the atoms, as in an electride, count as an atom's unless the density has a maximum there.", "The values leave out spin–orbit coupling.", "The remaining notes are on the crystal's structure and ground state.", "Sm is calculated as trivalent, with its 4f electrons held in the core, so their moment and levels are left out. Its PAW file is pslibrary's, regenerated with an added f projector that was set by agreement with VASP.", "The ground state's values with spin–orbit coupling are our DFT code's without it, plus the changes that VASP finds in r²SCAN, since our DFT code can't add it with our PAW files that hold 4f electrons in the core."], "structure": {"cell": {"a": 8.086, "c": 21.027}, "sites": [["Sm", "6b", 0, 0, 0], ["Au", "18e", 0.3235, 0, 0.25], ["Al", "6a", 0, 0, 0.25], ["Al", "36f", 0.01, 0.2045, 0.1371]], "relaxed_in": "r²SCAN", "starting_structure": "a measured one from the Crystallography Open Database"}, "values": {"mean_charges_e": {"Sm": 1.55, "Au": -3.6, "Al": 1.32}, "mean_basin_volumes_Å3": {"Sm": 18.5, "Au": 35.6, "Al": 10.4}}, "ground_state": {"method": "r²SCAN", "program": "our DFT code", "energy_above_hull_meV_per_atom": 5, "magnetic_order_without_4f_moments": "none"}, "run_times": {"this_property": ["Our DFT code, r²SCAN single point with Bader charges (22 atoms, 6×6×6 k-mesh): 29 s on 16 vCPUs (AMD EPYC)."]}}